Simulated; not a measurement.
{"formula": "ZnSeO4", "space_group": "Pmn2_1", "property": "Bader charges", "method": {"name": "r²SCAN, with Bader's analysis of the density", "program": "our DFT code", "known_error": "In our tests on over 100 crystals, our DFT code's and VASP's mean charges of an element differed by 0.01 e in the median, and by about 0.3 e at most, in perchlorates, where our DFT code's match a calculation with all the electrons."}, "notes": ["A Bader charge is not an oxidation state: in a salt it's usually smaller, and in an alloy it also counts how the atoms share the space.", "Our own script averages the atoms' charges, and gives any maximum of the density on a bond between two like atoms of a non-metal or metalloid to those atoms.", "The remaining notes are on the crystal's structure and ground state.", "The gap in r²SCAN is typically 20 to 30% too narrow, by our tests."], "caution": "The crystal's structure or ground state is in some doubt; see the notes after the results.", "values": {"mean_charges_e": {"Zn": 1.47, "Se": 2.98, "O": -1.11}, "mean_basin_volumes_Å3": {"Zn": 9.2, "Se": 8.0, "O": 13.3}}, "structure": {"cell": {"a": 5.964, "b": 4.912, "c": 4.795}, "sites": [["Zn", "2a", 0, 0.0685, 0], ["Se", "2a", 0, 0.6556, 0.4393], ["O", "2a", 0, 0.3417, 0.3346], ["O", "2a", 0, 0.6885, 0.7775], ["O", "4b", 0.2145, 0.8268, 0.2977]], "relaxed_in": "r²SCAN", "starting_structure": "a calculated one from the Open Quantum Materials Database"}, "ground_state": {"method": "r²SCAN", "program": "our DFT code", "energy_above_hull_meV_per_atom": 39, "magnetic_order": "none"}, "notes_on_the_results": {"notes": ["The remaining notes are on the crystal's structure and ground state.", "The crystal lies 39 meV per atom above another structure of this formula, one from the Materials Project in space group Pnma."]}, "run_times": {"this_property": ["Our DFT code, r²SCAN single point with Bader charges (12 atoms, 256 k-points): 27 s on 4 vCPUs (Intel Xeon)."]}}